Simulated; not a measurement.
{"series": "Si on the C site of 4H-SiC in a stack of nitrided SiO₂ on the polar faces of 4H-SiC, by its depth at interface 2, the C face, (000-1), of 4H-SiC under nitrided SiO₂", "what_changes": "its depth, and with it the local bonds and strain, and the potential of any built-in field, which in a glass is an accident of this small cell", "about": "These values are gathered from the members' own records, and the series may have further members that aren't given here. A pair of members is compared in the methods that have both. The methods disagree on it if two put it in opposite orders, each by more than any stated margin, and it's otherwise too close to tell if one is within that margin. Signs are counted likewise. A percentage is null where the mean size is within the margin. Agreement between methods doesn't show that they're right.", "quantities": [{"quantity": "the level +2/+1, in eV over the valence edge of 4H-SiC", "methods_and_checks": ["Plane-wave PAW DFT, with waves that fade out about a cutoff of 510 eV and end at 561, the one k-point (¼, ¼, ¼) and 0.01 eV of Gaussian smearing. The meta-GGA r²SCAN and the screened hybrid HSE06 each relaxed all the atoms, at a fixed lattice. Each cell is a periodic stack of 200 to 350 atoms or so, and a charge's images are corrected for in a model of layered dielectrics. Each charge has the lowest form that a search found near that site with the charge kept at the defect. Where a level lies outside the stack's gap, one of its charges is only metastable, and may lie several eV over a form that gives its carrier to the bands. A layer's band edges are calculated apart, in the same functional on a k-mesh, and lined up by the potential at its inner atoms. They are the bulk material's, and lack a thin layer's confinement, though a monolayer's are those of the lone sheet. A crystal's have r²SCAN's shift from spin–orbit coupling, which nothing else has, and a glass's lie in the tails of its bands. Against 10 measured levels of dangling bonds at Si and SiC under SiO₂, HSE06 was 0.58 eV off on average (28% of the gap). That failed our check, as it did no better between like cases than predicting no change. On Si its +1/0 levels were on average 0.31 eV too low (28%), and its 0/−1 levels 0.13 eV too high (12%). On SiC those of a C adatom over a second-layer C, which may not be the measured centre, were 2.01 eV too high (62%). On the hollow site, which was tried afterwards, its +1/0 level was 0.43 eV too low (13%), and its 0/−1 level 0.92 eV too high (28%). Against 46 measured levels of main-group defects in bulk crystals, placed in the middle of such stacks' channels, HSE06 gave a value for 43, and was 0.13 eV off on average (7% of the gap). That missed our marks, but beat predicting no change between like cases. Against 24 measured levels of transition metals placed likewise, HSE06 was 0.18 eV off on average (13% of the gap). That passed our check. Against 9 measured levels in insulators, which are less surely assigned, HSE06 gave a value for 7, and was 0.54 eV off on average (8% of the insulator's calculated gap), mostly too low. That missed our marks, but beat predicting no change between like cases. Against 36 measured valence offsets at insulators, HSE06 was 0.73 eV off on average (36% of their size), mostly too low. That missed our marks, but beat predicting no change between like cases. HSE06's isotropic hyperfine couplings were a median of 22% from 9 measured ones. That missed our marks, but beat predicting no change between like cases."], "members": [{"member": "0.4 Å into the 4H-SiC from interface 2, the C face, (000-1), of 4H-SiC under nitrided SiO₂ (at C10, which was bonded to three Si and one O)", "note": "In HSE06 these atoms have left their sites in the clean stack, by up to 2.2 Å: in charge +2, Si284. The energies and levels of such a charge include that rearrangement. In HSE06's charge −1 the unpaired carrier is diffuse, with 37% of its spin near the defect and at most 16% on any atom, and the level 0/−1 lies near or past a band edge. So that may be a shallow state which this small cell confines, and whose depth it can't give. A cell of twice the area moves HSE06's energy of charge +2 by -0.22 eV, so the values aren't converged to better than that. In a cell of twice the area, charge −1 and −2 didn't stay at the defect or gave no result, so it may be bound only by the small cell.", "HSE06": -0.18, "HISS": 0.04, "TASK": -0.55, "r²SCAN": -0.71}, {"member": "3.1 Å into the 4H-SiC from interface 2, the C face, (000-1), of 4H-SiC under nitrided SiO₂ (at C41, which was bonded to four Si)", "note": "In HSE06 these two charges are never the lowest together. In HSE06 these atoms have left their sites in the clean stack, by up to 1.7 Å: in charge +4 and +3, Si284. The energies and levels of such a charge include that rearrangement. In charge +1 the atoms ended in different forms in HSE06 and r²SCAN, so part of their difference is one of structure.", "HSE06": -0.06, "HISS": 0.28, "TASK": -0.06, "r²SCAN": -0.27}, {"member": "5.8 Å into the 4H-SiC from interface 2, the C face, (000-1), of 4H-SiC under nitrided SiO₂ (at C71, which was bonded to four Si)", "HSE06": -0.24, "HISS": -0.22, "TASK": -0.39, "r²SCAN": -0.32}], "agreement": {"margin": 0.05, "HISS against HSE06": {"on_each_member's_sign": {"agree": 1, "disagree": 1, "too_close_to_tell": 1}, "on_each_pair's_order": {"agree": 3, "disagree": 0}, "mean_difference": 0.193, "mean_absolute_difference_as_percent_of_the_mean_size": 120.8, "mean_absolute_difference_in_changes_between_members_as_percent_of_their_mean_size": 177.8}, "TASK against HSE06": {"on_each_member's_sign": {"agree": 3, "disagree": 0}, "on_each_pair's_order": {"agree": 2, "disagree": 1}, "mean_difference": -0.173, "mean_absolute_difference_as_percent_of_the_mean_size": 108.3, "mean_absolute_difference_in_changes_between_members_as_percent_of_their_mean_size": 205.6}, "r²SCAN against HSE06": {"on_each_member's_sign": {"agree": 3, "disagree": 0}, "on_each_pair's_order": {"agree": 1, "disagree": 1, "too_close_to_tell": 1}, "mean_difference": -0.273, "mean_absolute_difference_as_percent_of_the_mean_size": 170.8, "mean_absolute_difference_in_changes_between_members_as_percent_of_their_mean_size": 250.0}}}, {"quantity": "the level +1/0, in eV over the valence edge of 4H-SiC", "methods_and_checks": ["Plane-wave PAW DFT, with waves that fade out about a cutoff of 510 eV and end at 561, the one k-point (¼, ¼, ¼) and 0.01 eV of Gaussian smearing. The meta-GGA r²SCAN and the screened hybrid HSE06 each relaxed all the atoms, at a fixed lattice. Each cell is a periodic stack of 200 to 350 atoms or so, and a charge's images are corrected for in a model of layered dielectrics. Each charge has the lowest form that a search found near that site with the charge kept at the defect. Where a level lies outside the stack's gap, one of its charges is only metastable, and may lie several eV over a form that gives its carrier to the bands. A layer's band edges are calculated apart, in the same functional on a k-mesh, and lined up by the potential at its inner atoms. They are the bulk material's, and lack a thin layer's confinement, though a monolayer's are those of the lone sheet. A crystal's have r²SCAN's shift from spin–orbit coupling, which nothing else has, and a glass's lie in the tails of its bands. Against 10 measured levels of dangling bonds at Si and SiC under SiO₂, HSE06 was 0.58 eV off on average (28% of the gap). That failed our check, as it did no better between like cases than predicting no change. On Si its +1/0 levels were on average 0.31 eV too low (28%), and its 0/−1 levels 0.13 eV too high (12%). On SiC those of a C adatom over a second-layer C, which may not be the measured centre, were 2.01 eV too high (62%). On the hollow site, which was tried afterwards, its +1/0 level was 0.43 eV too low (13%), and its 0/−1 level 0.92 eV too high (28%). Against 46 measured levels of main-group defects in bulk crystals, placed in the middle of such stacks' channels, HSE06 gave a value for 43, and was 0.13 eV off on average (7% of the gap). That missed our marks, but beat predicting no change between like cases. Against 24 measured levels of transition metals placed likewise, HSE06 was 0.18 eV off on average (13% of the gap). That passed our check. Against 9 measured levels in insulators, which are less surely assigned, HSE06 gave a value for 7, and was 0.54 eV off on average (8% of the insulator's calculated gap), mostly too low. That missed our marks, but beat predicting no change between like cases. Against 36 measured valence offsets at insulators, HSE06 was 0.73 eV off on average (36% of their size), mostly too low. That missed our marks, but beat predicting no change between like cases. HSE06's isotropic hyperfine couplings were a median of 22% from 9 measured ones. That missed our marks, but beat predicting no change between like cases."], "members": [{"member": "0.4 Å into the 4H-SiC from interface 2, the C face, (000-1), of 4H-SiC under nitrided SiO₂ (at C10, which was bonded to three Si and one O)", "note": "In HSE06 these atoms have left their sites in the clean stack, by up to 2.2 Å: in charge +2, Si284. The energies and levels of such a charge include that rearrangement. In HSE06's charge −1 the unpaired carrier is diffuse, with 37% of its spin near the defect and at most 16% on any atom, and the level 0/−1 lies near or past a band edge. So that may be a shallow state which this small cell confines, and whose depth it can't give. A cell of twice the area moves HSE06's energy of charge +2 by -0.22 eV, so the values aren't converged to better than that. In a cell of twice the area, charge −1 and −2 didn't stay at the defect or gave no result, so it may be bound only by the small cell.", "HSE06": 0.12, "HISS": 0.2, "TASK": -0.03, "r²SCAN": -0.04}, {"member": "3.1 Å into the 4H-SiC from interface 2, the C face, (000-1), of 4H-SiC under nitrided SiO₂ (at C41, which was bonded to four Si)", "note": "In HSE06 these atoms have left their sites in the clean stack, by up to 1.7 Å: in charge +4 and +3, Si284. The energies and levels of such a charge include that rearrangement. In charge +1 the atoms ended in different forms in HSE06 and r²SCAN, so part of their difference is one of structure.", "HSE06": 0.3, "HISS": 0.42, "TASK": 0.09, "r²SCAN": 0.1}, {"member": "5.8 Å into the 4H-SiC from interface 2, the C face, (000-1), of 4H-SiC under nitrided SiO₂ (at C71, which was bonded to four Si)", "HSE06": 0.33, "HISS": 0.46, "TASK": 0.12, "r²SCAN": 0.11}], "agreement": {"margin": 0.05, "HISS against HSE06": {"on_each_member's_sign": {"agree": 3, "disagree": 0}, "on_each_pair's_order": {"agree": 2, "disagree": 0, "too_close_to_tell": 1}, "mean_difference": 0.11, "mean_absolute_difference_as_percent_of_the_mean_size": 44.0, "mean_absolute_difference_in_changes_between_members_as_percent_of_their_mean_size": 23.8}, "TASK against HSE06": {"on_each_member's_sign": {"agree": 2, "disagree": 0, "too_close_to_tell": 1}, "on_each_pair's_order": {"agree": 2, "disagree": 0, "too_close_to_tell": 1}, "mean_difference": -0.19, "mean_absolute_difference_as_percent_of_the_mean_size": 76.0, "mean_absolute_difference_in_changes_between_members_as_percent_of_their_mean_size": 28.6}, "r²SCAN against HSE06": {"on_each_member's_sign": {"agree": 2, "disagree": 0, "too_close_to_tell": 1}, "on_each_pair's_order": {"agree": 2, "disagree": 0, "too_close_to_tell": 1}, "mean_difference": -0.193, "mean_absolute_difference_as_percent_of_the_mean_size": 77.3, "mean_absolute_difference_in_changes_between_members_as_percent_of_their_mean_size": 28.6}}}, {"quantity": "the level 0/−1, in eV over the valence edge of 4H-SiC", "methods_and_checks": ["Plane-wave PAW DFT, with waves that fade out about a cutoff of 510 eV and end at 561, the one k-point (¼, ¼, ¼) and 0.01 eV of Gaussian smearing. The meta-GGA r²SCAN and the screened hybrid HSE06 each relaxed all the atoms, at a fixed lattice. Each cell is a periodic stack of 200 to 350 atoms or so, and a charge's images are corrected for in a model of layered dielectrics. Each charge has the lowest form that a search found near that site with the charge kept at the defect. Where a level lies outside the stack's gap, one of its charges is only metastable, and may lie several eV over a form that gives its carrier to the bands. A layer's band edges are calculated apart, in the same functional on a k-mesh, and lined up by the potential at its inner atoms. They are the bulk material's, and lack a thin layer's confinement, though a monolayer's are those of the lone sheet. A crystal's have r²SCAN's shift from spin–orbit coupling, which nothing else has, and a glass's lie in the tails of its bands. Against 10 measured levels of dangling bonds at Si and SiC under SiO₂, HSE06 was 0.58 eV off on average (28% of the gap). That failed our check, as it did no better between like cases than predicting no change. On Si its +1/0 levels were on average 0.31 eV too low (28%), and its 0/−1 levels 0.13 eV too high (12%). On SiC those of a C adatom over a second-layer C, which may not be the measured centre, were 2.01 eV too high (62%). On the hollow site, which was tried afterwards, its +1/0 level was 0.43 eV too low (13%), and its 0/−1 level 0.92 eV too high (28%). Against 46 measured levels of main-group defects in bulk crystals, placed in the middle of such stacks' channels, HSE06 gave a value for 43, and was 0.13 eV off on average (7% of the gap). That missed our marks, but beat predicting no change between like cases. Against 24 measured levels of transition metals placed likewise, HSE06 was 0.18 eV off on average (13% of the gap). That passed our check. Against 9 measured levels in insulators, which are less surely assigned, HSE06 gave a value for 7, and was 0.54 eV off on average (8% of the insulator's calculated gap), mostly too low. That missed our marks, but beat predicting no change between like cases. Against 36 measured valence offsets at insulators, HSE06 was 0.73 eV off on average (36% of their size), mostly too low. That missed our marks, but beat predicting no change between like cases. HSE06's isotropic hyperfine couplings were a median of 22% from 9 measured ones. That missed our marks, but beat predicting no change between like cases."], "members": [{"member": "0.4 Å into the 4H-SiC from interface 2, the C face, (000-1), of 4H-SiC under nitrided SiO₂ (at C10, which was bonded to three Si and one O)", "note": "In HSE06 these atoms have left their sites in the clean stack, by up to 2.2 Å: in charge +2, Si284. The energies and levels of such a charge include that rearrangement. In HSE06's charge −1 the unpaired carrier is diffuse, with 37% of its spin near the defect and at most 16% on any atom, and the level 0/−1 lies near or past a band edge. So that may be a shallow state which this small cell confines, and whose depth it can't give. A cell of twice the area moves HSE06's energy of charge +2 by -0.22 eV, so the values aren't converged to better than that. In a cell of twice the area, charge −1 and −2 didn't stay at the defect or gave no result, so it may be bound only by the small cell.", "HSE06": 3.65, "HISS": 4.17, "TASK": 3.53, "r²SCAN": 3.15}, {"member": "3.1 Å into the 4H-SiC from interface 2, the C face, (000-1), of 4H-SiC under nitrided SiO₂ (at C41, which was bonded to four Si)", "note": "In HSE06 these two charges are never the lowest together. In HSE06 these atoms have left their sites in the clean stack, by up to 1.7 Å: in charge +4 and +3, Si284. The energies and levels of such a charge include that rearrangement. In charge +1 the atoms ended in different forms in HSE06 and r²SCAN, so part of their difference is one of structure.", "HSE06": 3.02, "HISS": 3.55, "TASK": 1.88, "r²SCAN": 2.21}], "agreement": {"margin": 0.05, "HISS against HSE06": {"on_each_member's_sign": {"agree": 2, "disagree": 0}, "on_each_pair's_order": {"agree": 1, "disagree": 0}, "mean_difference": 0.525, "mean_absolute_difference_as_percent_of_the_mean_size": 15.7, "mean_absolute_difference_in_changes_between_members_as_percent_of_their_mean_size": 1.6}, "TASK against HSE06": {"on_each_member's_sign": {"agree": 2, "disagree": 0}, "on_each_pair's_order": {"agree": 1, "disagree": 0}, "mean_difference": -0.63, "mean_absolute_difference_as_percent_of_the_mean_size": 18.9, "mean_absolute_difference_in_changes_between_members_as_percent_of_their_mean_size": 161.9}, "r²SCAN against HSE06": {"on_each_member's_sign": {"agree": 2, "disagree": 0}, "on_each_pair's_order": {"agree": 1, "disagree": 0}, "mean_difference": -0.655, "mean_absolute_difference_as_percent_of_the_mean_size": 19.6, "mean_absolute_difference_in_changes_between_members_as_percent_of_their_mean_size": 49.2}}}, {"quantity": "the level −1/−2, in eV over the valence edge of 4H-SiC", "methods_and_checks": ["Plane-wave PAW DFT, with waves that fade out about a cutoff of 510 eV and end at 561, the one k-point (¼, ¼, ¼) and 0.01 eV of Gaussian smearing. The meta-GGA r²SCAN and the screened hybrid HSE06 each relaxed all the atoms, at a fixed lattice. Each cell is a periodic stack of 200 to 350 atoms or so, and a charge's images are corrected for in a model of layered dielectrics. Each charge has the lowest form that a search found near that site with the charge kept at the defect. Where a level lies outside the stack's gap, one of its charges is only metastable, and may lie several eV over a form that gives its carrier to the bands. A layer's band edges are calculated apart, in the same functional on a k-mesh, and lined up by the potential at its inner atoms. They are the bulk material's, and lack a thin layer's confinement, though a monolayer's are those of the lone sheet. A crystal's have r²SCAN's shift from spin–orbit coupling, which nothing else has, and a glass's lie in the tails of its bands. Against 10 measured levels of dangling bonds at Si and SiC under SiO₂, HSE06 was 0.58 eV off on average (28% of the gap). That failed our check, as it did no better between like cases than predicting no change. On Si its +1/0 levels were on average 0.31 eV too low (28%), and its 0/−1 levels 0.13 eV too high (12%). On SiC those of a C adatom over a second-layer C, which may not be the measured centre, were 2.01 eV too high (62%). On the hollow site, which was tried afterwards, its +1/0 level was 0.43 eV too low (13%), and its 0/−1 level 0.92 eV too high (28%). Against 46 measured levels of main-group defects in bulk crystals, placed in the middle of such stacks' channels, HSE06 gave a value for 43, and was 0.13 eV off on average (7% of the gap). That missed our marks, but beat predicting no change between like cases. Against 24 measured levels of transition metals placed likewise, HSE06 was 0.18 eV off on average (13% of the gap). That passed our check. Against 9 measured levels in insulators, which are less surely assigned, HSE06 gave a value for 7, and was 0.54 eV off on average (8% of the insulator's calculated gap), mostly too low. That missed our marks, but beat predicting no change between like cases. Against 36 measured valence offsets at insulators, HSE06 was 0.73 eV off on average (36% of their size), mostly too low. That missed our marks, but beat predicting no change between like cases. HSE06's isotropic hyperfine couplings were a median of 22% from 9 measured ones. That missed our marks, but beat predicting no change between like cases."], "members": [{"member": "0.4 Å into the 4H-SiC from interface 2, the C face, (000-1), of 4H-SiC under nitrided SiO₂ (at C10, which was bonded to three Si and one O)", "note": "In HSE06 these atoms have left their sites in the clean stack, by up to 2.2 Å: in charge +2, Si284. The energies and levels of such a charge include that rearrangement. In HSE06's charge −1 the unpaired carrier is diffuse, with 37% of its spin near the defect and at most 16% on any atom, and the level 0/−1 lies near or past a band edge. So that may be a shallow state which this small cell confines, and whose depth it can't give. A cell of twice the area moves HSE06's energy of charge +2 by -0.22 eV, so the values aren't converged to better than that. In a cell of twice the area, charge −1 and −2 didn't stay at the defect or gave no result, so it may be bound only by the small cell.", "HSE06": 3.98, "HISS": 4.48, "TASK": 3.73, "r²SCAN": 3.48}, {"member": "3.1 Å into the 4H-SiC from interface 2, the C face, (000-1), of 4H-SiC under nitrided SiO₂ (at C41, which was bonded to four Si)", "note": "In HSE06 these two charges are never the lowest together. In HSE06 these atoms have left their sites in the clean stack, by up to 1.7 Å: in charge +4 and +3, Si284. The energies and levels of such a charge include that rearrangement. In charge +1 the atoms ended in different forms in HSE06 and r²SCAN, so part of their difference is one of structure.", "HSE06": 2.51, "HISS": 2.81, "TASK": 2.2, "r²SCAN": 2.15}], "agreement": {"margin": 0.05, "HISS against HSE06": {"on_each_member's_sign": {"agree": 2, "disagree": 0}, "on_each_pair's_order": {"agree": 1, "disagree": 0}, "mean_difference": 0.4, "mean_absolute_difference_as_percent_of_the_mean_size": 12.3, "mean_absolute_difference_in_changes_between_members_as_percent_of_their_mean_size": 13.6}, "TASK against HSE06": {"on_each_member's_sign": {"agree": 2, "disagree": 0}, "on_each_pair's_order": {"agree": 1, "disagree": 0}, "mean_difference": -0.28, "mean_absolute_difference_as_percent_of_the_mean_size": 8.6, "mean_absolute_difference_in_changes_between_members_as_percent_of_their_mean_size": 4.1}, "r²SCAN against HSE06": {"on_each_member's_sign": {"agree": 2, "disagree": 0}, "on_each_pair's_order": {"agree": 1, "disagree": 0}, "mean_difference": -0.43, "mean_absolute_difference_as_percent_of_the_mean_size": 13.3, "mean_absolute_difference_in_changes_between_members_as_percent_of_their_mean_size": 9.5}}}, {"quantity": "the formation energy of charge +2, in eV, with atoms exchanged with their elements and the Fermi level at the valence edge of 4H-SiC", "methods_and_checks": ["Plane-wave PAW DFT, with waves that fade out about a cutoff of 510 eV and end at 561, the one k-point (¼, ¼, ¼) and 0.01 eV of Gaussian smearing. The meta-GGA r²SCAN and the screened hybrid HSE06 each relaxed all the atoms, at a fixed lattice. Each cell is a periodic stack of 200 to 350 atoms or so, and a charge's images are corrected for in a model of layered dielectrics. Each charge has the lowest form that a search found near that site with the charge kept at the defect. Where a level lies outside the stack's gap, one of its charges is only metastable, and may lie several eV over a form that gives its carrier to the bands. A layer's band edges are calculated apart, in the same functional on a k-mesh, and lined up by the potential at its inner atoms. They are the bulk material's, and lack a thin layer's confinement, though a monolayer's are those of the lone sheet. A crystal's have r²SCAN's shift from spin–orbit coupling, which nothing else has, and a glass's lie in the tails of its bands. Against 10 measured levels of dangling bonds at Si and SiC under SiO₂, HSE06 was 0.58 eV off on average (28% of the gap). That failed our check, as it did no better between like cases than predicting no change. On Si its +1/0 levels were on average 0.31 eV too low (28%), and its 0/−1 levels 0.13 eV too high (12%). On SiC those of a C adatom over a second-layer C, which may not be the measured centre, were 2.01 eV too high (62%). On the hollow site, which was tried afterwards, its +1/0 level was 0.43 eV too low (13%), and its 0/−1 level 0.92 eV too high (28%). Against 46 measured levels of main-group defects in bulk crystals, placed in the middle of such stacks' channels, HSE06 gave a value for 43, and was 0.13 eV off on average (7% of the gap). That missed our marks, but beat predicting no change between like cases. Against 24 measured levels of transition metals placed likewise, HSE06 was 0.18 eV off on average (13% of the gap). That passed our check. Against 9 measured levels in insulators, which are less surely assigned, HSE06 gave a value for 7, and was 0.54 eV off on average (8% of the insulator's calculated gap), mostly too low. That missed our marks, but beat predicting no change between like cases. Against 36 measured valence offsets at insulators, HSE06 was 0.73 eV off on average (36% of their size), mostly too low. That missed our marks, but beat predicting no change between like cases. HSE06's isotropic hyperfine couplings were a median of 22% from 9 measured ones. That missed our marks, but beat predicting no change between like cases."], "members": [{"member": "0.4 Å into the 4H-SiC from interface 2, the C face, (000-1), of 4H-SiC under nitrided SiO₂ (at C10, which was bonded to three Si and one O)", "note": "In HSE06 these atoms have left their sites in the clean stack, by up to 2.2 Å: in charge +2, Si284. The energies and levels of such a charge include that rearrangement. In HSE06's charge −1 the unpaired carrier is diffuse, with 37% of its spin near the defect and at most 16% on any atom, and the level 0/−1 lies near or past a band edge. So that may be a shallow state which this small cell confines, and whose depth it can't give. A cell of twice the area moves HSE06's energy of charge +2 by -0.22 eV, so the values aren't converged to better than that. In a cell of twice the area, charge −1 and −2 didn't stay at the defect or gave no result, so it may be bound only by the small cell.", "HSE06": 0.24, "HISS": -0.18, "r²SCAN": 0.98}, {"member": "3.1 Å into the 4H-SiC from interface 2, the C face, (000-1), of 4H-SiC under nitrided SiO₂ (at C41, which was bonded to four Si)", "note": "In HSE06 these atoms have left their sites in the clean stack, by up to 1.7 Å: in charge +4 and +3, Si284. The energies and levels of such a charge include that rearrangement. In charge +1 the atoms ended in different forms in HSE06 and r²SCAN, so part of their difference is one of structure.", "HSE06": 3.09, "HISS": 2.78, "r²SCAN": 3.57}, {"member": "5.8 Å into the 4H-SiC from interface 2, the C face, (000-1), of 4H-SiC under nitrided SiO₂ (at C71, which was bonded to four Si)", "HSE06": 4.29, "HISS": 4.29, "r²SCAN": 4.7}], "agreement": {"margin": 0.05, "all methods": {"on_each_member's_sign": {"agree": 2, "disagree": 1}, "on_each_pair's_order": {"agree": 3, "disagree": 0}}, "HISS against HSE06": {"on_each_member's_sign": {"agree": 2, "disagree": 1}, "on_each_pair's_order": {"agree": 3, "disagree": 0}, "mean_difference": -0.243, "mean_absolute_difference_as_percent_of_the_mean_size": 9.6, "mean_absolute_difference_in_changes_between_members_as_percent_of_their_mean_size": 10.4}, "r²SCAN against HSE06": {"on_each_member's_sign": {"agree": 3, "disagree": 0}, "on_each_pair's_order": {"agree": 3, "disagree": 0}, "mean_difference": 0.543, "mean_absolute_difference_as_percent_of_the_mean_size": 21.4, "mean_absolute_difference_in_changes_between_members_as_percent_of_their_mean_size": 8.1}}}, {"quantity": "the formation energy of charge +1, in eV, with atoms exchanged with their elements and the Fermi level at the valence edge of 4H-SiC", "methods_and_checks": ["Plane-wave PAW DFT, with waves that fade out about a cutoff of 510 eV and end at 561, the one k-point (¼, ¼, ¼) and 0.01 eV of Gaussian smearing. The meta-GGA r²SCAN and the screened hybrid HSE06 each relaxed all the atoms, at a fixed lattice. Each cell is a periodic stack of 200 to 350 atoms or so, and a charge's images are corrected for in a model of layered dielectrics. Each charge has the lowest form that a search found near that site with the charge kept at the defect. Where a level lies outside the stack's gap, one of its charges is only metastable, and may lie several eV over a form that gives its carrier to the bands. A layer's band edges are calculated apart, in the same functional on a k-mesh, and lined up by the potential at its inner atoms. They are the bulk material's, and lack a thin layer's confinement, though a monolayer's are those of the lone sheet. A crystal's have r²SCAN's shift from spin–orbit coupling, which nothing else has, and a glass's lie in the tails of its bands. Against 10 measured levels of dangling bonds at Si and SiC under SiO₂, HSE06 was 0.58 eV off on average (28% of the gap). That failed our check, as it did no better between like cases than predicting no change. On Si its +1/0 levels were on average 0.31 eV too low (28%), and its 0/−1 levels 0.13 eV too high (12%). On SiC those of a C adatom over a second-layer C, which may not be the measured centre, were 2.01 eV too high (62%). On the hollow site, which was tried afterwards, its +1/0 level was 0.43 eV too low (13%), and its 0/−1 level 0.92 eV too high (28%). Against 46 measured levels of main-group defects in bulk crystals, placed in the middle of such stacks' channels, HSE06 gave a value for 43, and was 0.13 eV off on average (7% of the gap). That missed our marks, but beat predicting no change between like cases. Against 24 measured levels of transition metals placed likewise, HSE06 was 0.18 eV off on average (13% of the gap). That passed our check. Against 9 measured levels in insulators, which are less surely assigned, HSE06 gave a value for 7, and was 0.54 eV off on average (8% of the insulator's calculated gap), mostly too low. That missed our marks, but beat predicting no change between like cases. Against 36 measured valence offsets at insulators, HSE06 was 0.73 eV off on average (36% of their size), mostly too low. That missed our marks, but beat predicting no change between like cases. HSE06's isotropic hyperfine couplings were a median of 22% from 9 measured ones. That missed our marks, but beat predicting no change between like cases."], "members": [{"member": "0.4 Å into the 4H-SiC from interface 2, the C face, (000-1), of 4H-SiC under nitrided SiO₂ (at C10, which was bonded to three Si and one O)", "note": "In HSE06 these atoms have left their sites in the clean stack, by up to 2.2 Å: in charge +2, Si284. The energies and levels of such a charge include that rearrangement. In HSE06's charge −1 the unpaired carrier is diffuse, with 37% of its spin near the defect and at most 16% on any atom, and the level 0/−1 lies near or past a band edge. So that may be a shallow state which this small cell confines, and whose depth it can't give. A cell of twice the area moves HSE06's energy of charge +2 by -0.22 eV, so the values aren't converged to better than that. In a cell of twice the area, charge −1 and −2 didn't stay at the defect or gave no result, so it may be bound only by the small cell.", "HSE06": 0.06, "HISS": -0.14, "r²SCAN": 0.27}, {"member": "3.1 Å into the 4H-SiC from interface 2, the C face, (000-1), of 4H-SiC under nitrided SiO₂ (at C41, which was bonded to four Si)", "note": "In HSE06 these atoms have left their sites in the clean stack, by up to 1.7 Å: in charge +4 and +3, Si284. The energies and levels of such a charge include that rearrangement. In charge +1 the atoms ended in different forms in HSE06 and r²SCAN, so part of their difference is one of structure.", "HSE06": 3.02, "HISS": 3.05, "r²SCAN": 3.3}, {"member": "5.8 Å into the 4H-SiC from interface 2, the C face, (000-1), of 4H-SiC under nitrided SiO₂ (at C71, which was bonded to four Si)", "HSE06": 4.05, "HISS": 4.06, "r²SCAN": 4.38}], "agreement": {"margin": 0.05, "all methods": {"on_each_member's_sign": {"agree": 2, "disagree": 1}, "on_each_pair's_order": {"agree": 3, "disagree": 0}}, "HISS against HSE06": {"on_each_member's_sign": {"agree": 2, "disagree": 1}, "on_each_pair's_order": {"agree": 3, "disagree": 0}, "mean_difference": -0.0533, "mean_absolute_difference_as_percent_of_the_mean_size": 3.4, "mean_absolute_difference_in_changes_between_members_as_percent_of_their_mean_size": 5.8}, "r²SCAN against HSE06": {"on_each_member's_sign": {"agree": 3, "disagree": 0}, "on_each_pair's_order": {"agree": 3, "disagree": 0}, "mean_difference": 0.273, "mean_absolute_difference_as_percent_of_the_mean_size": 11.5, "mean_absolute_difference_in_changes_between_members_as_percent_of_their_mean_size": 3.0}}}, {"quantity": "the formation energy of charge 0, in eV, with atoms exchanged with their elements", "methods_and_checks": ["Plane-wave PAW DFT, with waves that fade out about a cutoff of 510 eV and end at 561, the one k-point (¼, ¼, ¼) and 0.01 eV of Gaussian smearing. The meta-GGA r²SCAN and the screened hybrid HSE06 each relaxed all the atoms, at a fixed lattice. Each cell is a periodic stack of 200 to 350 atoms or so, and a charge's images are corrected for in a model of layered dielectrics. Each charge has the lowest form that a search found near that site with the charge kept at the defect. Where a level lies outside the stack's gap, one of its charges is only metastable, and may lie several eV over a form that gives its carrier to the bands. A layer's band edges are calculated apart, in the same functional on a k-mesh, and lined up by the potential at its inner atoms. They are the bulk material's, and lack a thin layer's confinement, though a monolayer's are those of the lone sheet. A crystal's have r²SCAN's shift from spin–orbit coupling, which nothing else has, and a glass's lie in the tails of its bands. Against 10 measured levels of dangling bonds at Si and SiC under SiO₂, HSE06 was 0.58 eV off on average (28% of the gap). That failed our check, as it did no better between like cases than predicting no change. On Si its +1/0 levels were on average 0.31 eV too low (28%), and its 0/−1 levels 0.13 eV too high (12%). On SiC those of a C adatom over a second-layer C, which may not be the measured centre, were 2.01 eV too high (62%). On the hollow site, which was tried afterwards, its +1/0 level was 0.43 eV too low (13%), and its 0/−1 level 0.92 eV too high (28%). Against 46 measured levels of main-group defects in bulk crystals, placed in the middle of such stacks' channels, HSE06 gave a value for 43, and was 0.13 eV off on average (7% of the gap). That missed our marks, but beat predicting no change between like cases. Against 24 measured levels of transition metals placed likewise, HSE06 was 0.18 eV off on average (13% of the gap). That passed our check. Against 9 measured levels in insulators, which are less surely assigned, HSE06 gave a value for 7, and was 0.54 eV off on average (8% of the insulator's calculated gap), mostly too low. That missed our marks, but beat predicting no change between like cases. Against 36 measured valence offsets at insulators, HSE06 was 0.73 eV off on average (36% of their size), mostly too low. That missed our marks, but beat predicting no change between like cases. HSE06's isotropic hyperfine couplings were a median of 22% from 9 measured ones. That missed our marks, but beat predicting no change between like cases."], "members": [{"member": "0.4 Å into the 4H-SiC from interface 2, the C face, (000-1), of 4H-SiC under nitrided SiO₂ (at C10, which was bonded to three Si and one O)", "note": "In HSE06 these atoms have left their sites in the clean stack, by up to 2.2 Å: in charge +2, Si284. The energies and levels of such a charge include that rearrangement. In HSE06's charge −1 the unpaired carrier is diffuse, with 37% of its spin near the defect and at most 16% on any atom, and the level 0/−1 lies near or past a band edge. So that may be a shallow state which this small cell confines, and whose depth it can't give. A cell of twice the area moves HSE06's energy of charge +2 by -0.22 eV, so the values aren't converged to better than that. In a cell of twice the area, charge −1 and −2 didn't stay at the defect or gave no result, so it may be bound only by the small cell.", "HSE06": 0.18, "HISS": 0.06, "r²SCAN": 0.23}, {"member": "3.1 Å into the 4H-SiC from interface 2, the C face, (000-1), of 4H-SiC under nitrided SiO₂ (at C41, which was bonded to four Si)", "note": "In HSE06 these atoms have left their sites in the clean stack, by up to 1.7 Å: in charge +4 and +3, Si284. The energies and levels of such a charge include that rearrangement. In charge +1 the atoms ended in different forms in HSE06 and r²SCAN, so part of their difference is one of structure.", "HSE06": 3.32, "HISS": 3.48, "r²SCAN": 3.4}, {"member": "5.8 Å into the 4H-SiC from interface 2, the C face, (000-1), of 4H-SiC under nitrided SiO₂ (at C71, which was bonded to four Si)", "HSE06": 4.38, "HISS": 4.53, "r²SCAN": 4.49}], "agreement": {"margin": 0.05, "all methods": {"on_each_member's_sign": {"agree": 3, "disagree": 0}, "on_each_pair's_order": {"agree": 3, "disagree": 0}}, "HISS against HSE06": {"on_each_member's_sign": {"agree": 3, "disagree": 0}, "on_each_pair's_order": {"agree": 3, "disagree": 0}, "mean_difference": 0.0633, "mean_absolute_difference_as_percent_of_the_mean_size": 5.5, "mean_absolute_difference_in_changes_between_members_as_percent_of_their_mean_size": 6.7}, "r²SCAN against HSE06": {"on_each_member's_sign": {"agree": 3, "disagree": 0}, "on_each_pair's_order": {"agree": 3, "disagree": 0}, "mean_difference": 0.08, "mean_absolute_difference_as_percent_of_the_mean_size": 3.0, "mean_absolute_difference_in_changes_between_members_as_percent_of_their_mean_size": 1.4}}}, {"quantity": "the formation energy of charge −1, in eV, with atoms exchanged with their elements and the Fermi level at the valence edge of 4H-SiC", "methods_and_checks": ["Plane-wave PAW DFT, with waves that fade out about a cutoff of 510 eV and end at 561, the one k-point (¼, ¼, ¼) and 0.01 eV of Gaussian smearing. The meta-GGA r²SCAN and the screened hybrid HSE06 each relaxed all the atoms, at a fixed lattice. Each cell is a periodic stack of 200 to 350 atoms or so, and a charge's images are corrected for in a model of layered dielectrics. Each charge has the lowest form that a search found near that site with the charge kept at the defect. Where a level lies outside the stack's gap, one of its charges is only metastable, and may lie several eV over a form that gives its carrier to the bands. A layer's band edges are calculated apart, in the same functional on a k-mesh, and lined up by the potential at its inner atoms. They are the bulk material's, and lack a thin layer's confinement, though a monolayer's are those of the lone sheet. A crystal's have r²SCAN's shift from spin–orbit coupling, which nothing else has, and a glass's lie in the tails of its bands. Against 10 measured levels of dangling bonds at Si and SiC under SiO₂, HSE06 was 0.58 eV off on average (28% of the gap). That failed our check, as it did no better between like cases than predicting no change. On Si its +1/0 levels were on average 0.31 eV too low (28%), and its 0/−1 levels 0.13 eV too high (12%). On SiC those of a C adatom over a second-layer C, which may not be the measured centre, were 2.01 eV too high (62%). On the hollow site, which was tried afterwards, its +1/0 level was 0.43 eV too low (13%), and its 0/−1 level 0.92 eV too high (28%). Against 46 measured levels of main-group defects in bulk crystals, placed in the middle of such stacks' channels, HSE06 gave a value for 43, and was 0.13 eV off on average (7% of the gap). That missed our marks, but beat predicting no change between like cases. Against 24 measured levels of transition metals placed likewise, HSE06 was 0.18 eV off on average (13% of the gap). That passed our check. Against 9 measured levels in insulators, which are less surely assigned, HSE06 gave a value for 7, and was 0.54 eV off on average (8% of the insulator's calculated gap), mostly too low. That missed our marks, but beat predicting no change between like cases. Against 36 measured valence offsets at insulators, HSE06 was 0.73 eV off on average (36% of their size), mostly too low. That missed our marks, but beat predicting no change between like cases. HSE06's isotropic hyperfine couplings were a median of 22% from 9 measured ones. That missed our marks, but beat predicting no change between like cases."], "members": [{"member": "0.4 Å into the 4H-SiC from interface 2, the C face, (000-1), of 4H-SiC under nitrided SiO₂ (at C10, which was bonded to three Si and one O)", "note": "In HSE06 these atoms have left their sites in the clean stack, by up to 2.2 Å: in charge +2, Si284. The energies and levels of such a charge include that rearrangement. In HSE06's charge −1 the unpaired carrier is diffuse, with 37% of its spin near the defect and at most 16% on any atom, and the level 0/−1 lies near or past a band edge. So that may be a shallow state which this small cell confines, and whose depth it can't give. A cell of twice the area moves HSE06's energy of charge +2 by -0.22 eV, so the values aren't converged to better than that. In a cell of twice the area, charge −1 and −2 didn't stay at the defect or gave no result, so it may be bound only by the small cell.", "HSE06": 3.83, "HISS": 4.23, "r²SCAN": 3.37}, {"member": "3.1 Å into the 4H-SiC from interface 2, the C face, (000-1), of 4H-SiC under nitrided SiO₂ (at C41, which was bonded to four Si)", "note": "In HSE06 these atoms have left their sites in the clean stack, by up to 1.7 Å: in charge +4 and +3, Si284. The energies and levels of such a charge include that rearrangement. In charge +1 the atoms ended in different forms in HSE06 and r²SCAN, so part of their difference is one of structure.", "HSE06": 6.34, "HISS": 7.02, "r²SCAN": 5.61}], "agreement": {"margin": 0.05, "all methods": {"on_each_member's_sign": {"agree": 2, "disagree": 0}, "on_each_pair's_order": {"agree": 1, "disagree": 0}}, "HISS against HSE06": {"on_each_member's_sign": {"agree": 2, "disagree": 0}, "on_each_pair's_order": {"agree": 1, "disagree": 0}, "mean_difference": 0.54, "mean_absolute_difference_as_percent_of_the_mean_size": 10.6, "mean_absolute_difference_in_changes_between_members_as_percent_of_their_mean_size": 11.2}, "r²SCAN against HSE06": {"on_each_member's_sign": {"agree": 2, "disagree": 0}, "on_each_pair's_order": {"agree": 1, "disagree": 0}, "mean_difference": -0.595, "mean_absolute_difference_as_percent_of_the_mean_size": 11.7, "mean_absolute_difference_in_changes_between_members_as_percent_of_their_mean_size": 10.8}}}, {"quantity": "the formation energy of charge −2, in eV, with atoms exchanged with their elements and the Fermi level at the valence edge of 4H-SiC", "methods_and_checks": ["Plane-wave PAW DFT, with waves that fade out about a cutoff of 510 eV and end at 561, the one k-point (¼, ¼, ¼) and 0.01 eV of Gaussian smearing. The meta-GGA r²SCAN and the screened hybrid HSE06 each relaxed all the atoms, at a fixed lattice. Each cell is a periodic stack of 200 to 350 atoms or so, and a charge's images are corrected for in a model of layered dielectrics. Each charge has the lowest form that a search found near that site with the charge kept at the defect. Where a level lies outside the stack's gap, one of its charges is only metastable, and may lie several eV over a form that gives its carrier to the bands. A layer's band edges are calculated apart, in the same functional on a k-mesh, and lined up by the potential at its inner atoms. They are the bulk material's, and lack a thin layer's confinement, though a monolayer's are those of the lone sheet. A crystal's have r²SCAN's shift from spin–orbit coupling, which nothing else has, and a glass's lie in the tails of its bands. Against 10 measured levels of dangling bonds at Si and SiC under SiO₂, HSE06 was 0.58 eV off on average (28% of the gap). That failed our check, as it did no better between like cases than predicting no change. On Si its +1/0 levels were on average 0.31 eV too low (28%), and its 0/−1 levels 0.13 eV too high (12%). On SiC those of a C adatom over a second-layer C, which may not be the measured centre, were 2.01 eV too high (62%). On the hollow site, which was tried afterwards, its +1/0 level was 0.43 eV too low (13%), and its 0/−1 level 0.92 eV too high (28%). Against 46 measured levels of main-group defects in bulk crystals, placed in the middle of such stacks' channels, HSE06 gave a value for 43, and was 0.13 eV off on average (7% of the gap). That missed our marks, but beat predicting no change between like cases. Against 24 measured levels of transition metals placed likewise, HSE06 was 0.18 eV off on average (13% of the gap). That passed our check. Against 9 measured levels in insulators, which are less surely assigned, HSE06 gave a value for 7, and was 0.54 eV off on average (8% of the insulator's calculated gap), mostly too low. That missed our marks, but beat predicting no change between like cases. Against 36 measured valence offsets at insulators, HSE06 was 0.73 eV off on average (36% of their size), mostly too low. That missed our marks, but beat predicting no change between like cases. HSE06's isotropic hyperfine couplings were a median of 22% from 9 measured ones. That missed our marks, but beat predicting no change between like cases."], "members": [{"member": "0.4 Å into the 4H-SiC from interface 2, the C face, (000-1), of 4H-SiC under nitrided SiO₂ (at C10, which was bonded to three Si and one O)", "note": "In HSE06 these atoms have left their sites in the clean stack, by up to 2.2 Å: in charge +2, Si284. The energies and levels of such a charge include that rearrangement. In HSE06's charge −1 the unpaired carrier is diffuse, with 37% of its spin near the defect and at most 16% on any atom, and the level 0/−1 lies near or past a band edge. So that may be a shallow state which this small cell confines, and whose depth it can't give. A cell of twice the area moves HSE06's energy of charge +2 by -0.22 eV, so the values aren't converged to better than that. In a cell of twice the area, charge −1 and −2 didn't stay at the defect or gave no result, so it may be bound only by the small cell.", "HSE06": 7.81, "HISS": 8.71, "r²SCAN": 6.86}, {"member": "3.1 Å into the 4H-SiC from interface 2, the C face, (000-1), of 4H-SiC under nitrided SiO₂ (at C41, which was bonded to four Si)", "note": "In HSE06 these atoms have left their sites in the clean stack, by up to 1.7 Å: in charge +4 and +3, Si284. The energies and levels of such a charge include that rearrangement. In charge +1 the atoms ended in different forms in HSE06 and r²SCAN, so part of their difference is one of structure.", "HSE06": 8.85, "HISS": 9.84, "r²SCAN": 7.76}], "agreement": {"margin": 0.05, "all methods": {"on_each_member's_sign": {"agree": 2, "disagree": 0}, "on_each_pair's_order": {"agree": 1, "disagree": 0}}, "HISS against HSE06": {"on_each_member's_sign": {"agree": 2, "disagree": 0}, "on_each_pair's_order": {"agree": 1, "disagree": 0}, "mean_difference": 0.945, "mean_absolute_difference_as_percent_of_the_mean_size": 11.3, "mean_absolute_difference_in_changes_between_members_as_percent_of_their_mean_size": 8.7}, "r²SCAN against HSE06": {"on_each_member's_sign": {"agree": 2, "disagree": 0}, "on_each_pair's_order": {"agree": 1, "disagree": 0}, "mean_difference": -1.02, "mean_absolute_difference_as_percent_of_the_mean_size": 12.2, "mean_absolute_difference_in_changes_between_members_as_percent_of_their_mean_size": 13.5}}}]}